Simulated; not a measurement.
{"series": "Guests put into the same voids of amorphous Mo₂C, in which only the guest changes", "guest": "Li", "host": "amorphous Mo₂C", "what": "One extra Li atom, put in turn into each cell's roomiest void and the roomiest that lies 4.5 Å or more from that, and the lowest way that was found out of the place in which it comes to rest. That can be the site of a host atom, which it has pushed away. These are single hops, often uphill or with neighbours moving too, and not a path across the film.", "method": "Plane-wave PAW DFT in our DFT code, in neutral cells at the host's own lattice, with a Gaussian smearing of 0.1 eV and no vibrational terms. r²SCAN relaxed the atoms to about 0.025 eV/Å, and ran climbing-image elastic bands to 0.06, at the one k-point (¼, ¼, ¼) and without the program's default test that a top has only one unstable direction. Its energies are single points with a search for lower electronic states, on a shifted 2×2×2 mesh, with a smooth cutoff centred on 510 eV, and are extrapolated to no smearing. PBEsol and RPBE have the same structures, scaled to the host's volume in that functional, with no relaxation or search of their own, so a very low barrier can come out negative. They start from r²SCAN's state, or for a foreign guest from V to Ni afresh, with a moment on it.", "search": "The learned potential PET-MAD-S 1.6 let the guest fall, up to six times, to any lower state that it found within 2 Å or behind a barrier under 0.3 eV. It then pulled it in up to 16 directions until it rested in a well 2 Å or more away, and relaxed up to six of those paths. r²SCAN ran up to four of the lowest. From r²SCAN's start, another learned potential then made bands to up to 32 points around the guest, and r²SCAN ran up to three of the lowest. Where r²SCAN met a lower start, both searches proposed again from there, for up to six rounds in all. r²SCAN's lowest band from the last start that moves the guest 1.8 Å or more is given, with any that ends in a well preferred.", "definitions": "The solution energy is the cell's with the guest, less the host's and that of an atom of the guest's element. Where the host relaxed to a lower state once the guest was taken out, that state is the reference (host_settled_by_eV). The barrier is the path's top over its start, and the top over the element is the sum of those two. Any settling of the glass along the path counts in its top and end. An element's reference is its crystal, relaxed in each functional: body-centred cubic Li. A rate is (kT/h) exp(−barrier/kT), with that prefactor assumed, for a guest that is already at the start. It ignores the hop back, and so is no rate of diffusion. Neighbours lie within 0.45 Å of the sum of the two covalent radii. Charges and volumes are Bader's, and are null where the program warned of unstable basins at or beside the guest, and for Be, whose charges proved erratic. Moments are Hirshfeld's, and in a host that is otherwise no magnet a small one on the cell alone may be an artefact. atoms_near lists those within 3.6 Å of the guest, by their x, y and z from it in Å. band is at the one k-point, and gives each image's distance of the guest from its start in Å, and its energy in eV. Of the other bands, an unfinished one was usually stopped as too high, so its top is no saddle, and one to no well ends under 0.05 eV below its top. band's_warnings are the program's own codes. estimated_change_at_a_relaxed_volume_eV comes from the pressures and the bulk modulus, and isn't included in any value.", "lab_check": "This missed its check. It rests on three loose measurements of Cu's activation energy, with a mark of 25% on average. The last probably includes the energy of solution, and our mean top over the element is 58% under it. We found no value that we could use for amorphous Ta–N, Ta–Si–N, Ti–Si–N, W–N or a carbide. In 32 scored cases in metallic glasses the same barrier was on average 53% off, and too low in all. So these single hops' barriers and rates shouldn't be taken for those of long-range diffusion. No solution energy was checked.", "known_errors": "Sites differ, so in nitrides and carbides a case's mean solution energy has a standard error of about 0.24 eV (34% of its typical size), and its mean barrier one of 0.23 eV (18%). In other hosts those are 0.16 eV (26%) and 0.18 eV (16%). A missed path leaves a barrier too high, and a missed site leaves a solution energy too high and usually its barrier too low. A settling of the glass that no run exposed counts as binding, and leaves a solution energy too low. The later rounds of the search lowered the first round's top by over 0.1 eV in 161 of 791 voids. In 5% of hops the motion across the top is chiefly the host's, so the barrier of the guest's own step may differ. In 15 cases, a search twice as hard from another seed moved 90 solution energies by a mean of 0.24 eV (31% of their mean size): 22 down and 14 up by over 0.1 eV, and at worst by 2.0. It moved 88 barriers by a mean of 0.29 eV (22% of their mean size): 22 down and 24 up by over 0.1 eV, and at worst by 2.5. It moved those 15 cases' mean barriers by a mean of 0.16 eV (12% of their mean size). Going from the one k-point to the mesh moved 1309 barriers of voids and vacancies by a mean of 0.05 eV (5% of their mean size), and a 3×3×3 mesh then moved 16 voids' barriers by a mean of 0.02 eV (1% of their mean size). VASP's r²SCAN, on the same structures, differed from 23 barriers by a mean of 0.005 eV (0.5% of their mean size). The test of a top's order left 13 voids' barriers unchanged, 12 of them in metallic glasses. Three more, in trial cells of nitrides, gave no comparison, as the repeat found a lower start. No larger cell was tried.", "the_host": {"cells": "3 periodic cells with no surface, chosen from four or five for a low energy and no strong Bragg peak, though so small a cell can be partly ordered or demixed. Learned potentials quenched them from the melt (NEP89, under 1 GPa, at about 40 and 200 K/ps). The learned PET-MAD-S 1.6 annealed each briefly and kept whichever of 470 or more local disturbances, swaps of unlike atoms among them, lowered it, and r²SCAN relaxed it to about zero stress. Such a glass can still settle further, and a deposited film can be more porous, less pure or crystalline.", "atoms_in_a_cell": {"C": 36, "Mo": 72}, "in_r²SCAN_without_spin": {"density_g_cm3": 9.02, "one_cell's_rough_bulk_modulus_GPa": 280, "states_at_the_Fermi_level_per_eV_and_atom": 0.53, "mean_Bader_charges_e": {"C": -1.48, "Mo": 0.74}}}, "over_the_voids": {"solution_energy_eV": {"count": 6, "mean": {"PBEsol": 0.52, "RPBE": 0.62}, "r²SCAN's_range": [-0.35, 1.12], "r²SCAN's_standard_error": 0.23, "methods'_agreement_beyond_0.05_eV": {"on_each_member's_sign": {"agree": 6, "disagree": 0}, "on_each_pair's_order": {"agree": 15, "disagree": 0}}}, "barrier_eV": {"count": 6, "mean": {"r²SCAN": 1.34, "PBEsol": 1.36, "RPBE": 1.25}, "r²SCAN's_standard_error": 0.22, "methods'_agreement_beyond_0.05_eV": {"on_each_member's_sign": {"agree": 6, "disagree": 0}, "on_each_pair's_order": {"agree": 12, "disagree": 1, "too_close_to_tell": 2}}}, "top_over_the_element_eV": {"count": 6, "mean": {"r²SCAN": 1.87, "PBEsol": 1.88, "RPBE": 1.87}, "r²SCAN's_range": [2.37], "r²SCAN's_standard_error": 0.16, "methods'_agreement_beyond_0.05_eV": {"on_each_member's_sign": {"agree": 6, "disagree": 0}, "on_each_pair's_order": {"agree": 13, "disagree": 0, "too_close_to_tell": 2}}}}, "voids": [{"cell": 1, "barrier_eV": {"PBEsol": 0.89, "RPBE": 0.78}, "end_over_start_eV": {"PBEsol": -0.09, "RPBE": -0.14}, "log10_of_the_hop's_rate_per_s": {"100 °C": {"r²SCAN": 1.8, "PBEsol": 0.8, "RPBE": 2.4, "spread": 1.6}, "400 °C": {"r²SCAN": 7.0, "PBEsol": 6.5, "RPBE": 7.3, "spread": 0.8}}, "in_r²SCAN": {"start's_distance_from_the_void_Å": 0.6, "at_the_start": {"neighbours": {"C": {"count": 2, "shortest_Å": 1.92, "mean_Å": 1.98}, "Mo": {"count": 8, "shortest_Å": 2.31, "mean_Å": 2.61}}, "charge_e": 0.79, "volume_Å³": 2.4, "moment_μB": 0.0}, "host_atoms_displaced_over_1_Å_at_the_start": {}, "rise_in_the_cell's_pressure_on_insertion_GPa": 2.05, "estimated_change_at_a_relaxed_volume_eV": {"solution_energy": -0.06, "barrier": -0.07}, "at_the_top": {"neighbours": {"C": {"count": 1, "shortest_Å": 1.95, "mean_Å": 1.95}, "Mo": {"count": 8, "shortest_Å": 2.24, "mean_Å": 2.77}}, "charge_e": 0.81, "volume_Å³": 2.8, "moment_μB": 0.0, "atoms_near": "C -0.89 -0.68 -1.60; Mo 0.67 1.68 1.32; Mo 0.94 -1.86 -1.08; Mo -1.97 -1.58 -0.03; C -0.22 -2.40 0.85; Mo -2.25 1.32 0.57; C -0.73 2.77 0.01; Mo 2.38 0.82 -1.50; C -2.19 -0.21 1.95; Mo 0.16 0.43 -2.97; Mo -0.82 -1.50 2.69; Mo 2.86 0.37 1.55; Mo 1.73 -2.56 1.67; Mo -2.74 0.05 -2.30"}, "moving_most_across_the_top": "the guest", "at_the_end": {"neighbours": {"C": {"count": 3, "shortest_Å": 2.22, "mean_Å": 2.3}, "Mo": {"count": 9, "shortest_Å": 2.36, "mean_Å": 2.71}}, "charge_e": 0.81, "volume_Å³": 2.7, "moment_μB": 0.0}, "jump_Å": 2.9, "neighbours_left_behind": 7, "other_atoms_that_moved_over_1_Å": ["Mo 1.9", "Mo 1.1"], "band": [[0.0, 0.0], [0.2, 0.68], [0.3, 0.12], [0.5, 0.2], [0.8, 0.35], [1.7, 0.92], [2.5, 0.68], [2.9, 0.41], [2.9, 0.21], [3.0, 0.3], [2.9, -0.11]], "other_bands'_tops_eV": ["1.11", "2.01", "2.21 (unfinished)", "3.14 (unfinished)"], "moved_with_spin": false, "rise_in_the_cell's_pressure_from_start_to_top_GPa": 0.9}}, {"cell": 1, "solution_energy_eV": {"PBEsol": 0.2, "RPBE": 0.25}, "barrier_eV": {"PBEsol": 1.92, "RPBE": 1.9}, "top_over_the_element_eV": {"PBEsol": 2.12, "RPBE": 2.15}, "end_over_start_eV": {"PBEsol": 1.66, "RPBE": 1.62}, "log10_of_the_hop's_rate_per_s": {"100 °C": {"r²SCAN": -14.9, "PBEsol": -13.0, "RPBE": -12.8, "spread": 2.1}, "400 °C": {"r²SCAN": -2.3, "PBEsol": -1.2, "RPBE": -1.1, "spread": 1.2}}, "in_r²SCAN": {"start's_distance_from_the_void_Å": 0.5, "at_the_start": {"neighbours": {"C": {"count": 2, "shortest_Å": 2.07, "mean_Å": 2.23}, "Mo": {"count": 10, "shortest_Å": 2.44, "mean_Å": 2.74}}, "charge_e": 0.81, "volume_Å³": 2.7, "moment_μB": 0.0}, "host_atoms_displaced_over_1_Å_at_the_start": {}, "rise_in_the_cell's_pressure_on_insertion_GPa": 1.64, "estimated_change_at_a_relaxed_volume_eV": {"solution_energy": -0.04, "barrier": -0.01}, "at_the_top": {"neighbours": {"C": {"count": 1, "shortest_Å": 2.04, "mean_Å": 2.04}, "Mo": {"count": 8, "shortest_Å": 2.21, "mean_Å": 2.69}}, "charge_e": 0.79, "volume_Å³": 2.7, "moment_μB": 0.0}, "moving_most_across_the_top": "the guest", "at_the_end": {"neighbours": {"C": {"count": 1, "shortest_Å": 1.96, "mean_Å": 1.96}, "Mo": {"count": 8, "shortest_Å": 2.25, "mean_Å": 2.55}}, "charge_e": 0.78, "volume_Å³": 2.5, "moment_μB": 0.0}, "jump_Å": 2.2, "neighbours_left_behind": 6, "other_atoms_that_moved_over_1_Å": ["C 1.7"], "band": [[0.0, 0.0], [0.1, 0.17], [0.2, 0.82], [0.4, 1.33], [1.3, 1.94], [1.9, 1.7], [2.2, 1.54]], "other_bands'_tops_eV": ["3.00", "3.08", "3.08 (unfinished)", "3.34 (unfinished)", "3.61 (unfinished)"], "moved_with_spin": false, "rise_in_the_cell's_pressure_from_start_to_top_GPa": 0.23}}, {"cell": 2, "solution_energy_eV": {"r²SCAN": 0.83, "PBEsol": 0.69, "RPBE": 0.91}, "barrier_eV": {"r²SCAN": 1.05, "PBEsol": 0.99, "RPBE": 0.94}, "top_over_the_element_eV": {"r²SCAN": 1.88, "PBEsol": 1.68, "RPBE": 1.85}, "end_over_start_eV": {"r²SCAN": 0.34, "PBEsol": 0.37, "RPBE": 0.28}, "log10_of_the_hop's_rate_per_s": {"100 °C": {"r²SCAN": -1.2, "PBEsol": -0.5, "RPBE": 0.2, "spread": 1.4}, "400 °C": {"r²SCAN": 5.3, "PBEsol": 5.8, "RPBE": 6.1, "spread": 0.8}}, "in_r²SCAN": {"start's_distance_from_the_void_Å": 0.4, "at_the_start": {"neighbours": {"C": {"count": 2, "shortest_Å": 1.98, "mean_Å": 1.99}, "Mo": {"count": 8, "shortest_Å": 2.35, "mean_Å": 2.48}}, "charge_e": 0.78, "volume_Å³": 2.3, "moment_μB": 0.0, "atoms_near": "C 1.08 0.81 -1.44; C -1.01 -0.92 1.48; Mo 1.60 -1.25 -1.19; Mo 0.99 -1.46 1.59; Mo -0.32 1.06 2.13; Mo -0.75 -0.25 -2.29; Mo -0.64 2.19 -0.90; Mo -2.48 0.09 0.37; Mo -0.96 -2.44 -0.33; Mo 2.45 0.99 0.36; C 1.68 0.47 2.23; C -1.66 2.26 0.90; C -2.44 -1.06 -1.43; C -1.91 1.58 -2.56"}, "host_atoms_displaced_over_1_Å_at_the_start": {}, "rise_in_the_cell's_pressure_on_insertion_GPa": 0.91, "estimated_change_at_a_relaxed_volume_eV": {"solution_energy": -0.01, "barrier": -0.01}, "at_the_top": {"neighbours": {"C": {"count": 2, "shortest_Å": 1.89, "mean_Å": 2.08}, "Mo": {"count": 8, "shortest_Å": 2.28, "mean_Å": 2.67}}, "charge_e": 0.79, "volume_Å³": 2.5, "moment_μB": 0.0}, "moving_most_across_the_top": "the guest", "at_the_end": {"neighbours": {"C": {"count": 2, "shortest_Å": 1.97, "mean_Å": 1.98}, "Mo": {"count": 8, "shortest_Å": 2.37, "mean_Å": 2.58}}, "charge_e": 0.8, "volume_Å³": 2.4, "moment_μB": 0.0}, "jump_Å": 2.63, "neighbours_left_behind": 5, "other_atoms_that_moved_over_1_Å": ["C 1.3"], "band": [[0.0, 0.0], [0.2, 1.01], [0.3, 0.52], [0.4, 0.3], [0.3, 0.47], [0.3, 0.6], [1.5], [2.1, 1.1], [2.4, 1.0], [2.8, 0.72], [2.6, 0.4]], "other_bands'_tops_eV": ["1.29", "1.29", "1.30"], "moved_with_spin": false, "rise_in_the_cell's_pressure_from_start_to_top_GPa": 0.25}}, {"cell": 2, "solution_energy_eV": {"r²SCAN": 0.97, "PBEsol": 0.97, "RPBE": 1.08}, "barrier_eV": {"r²SCAN": 0.91, "PBEsol": 0.97, "RPBE": 0.8}, "top_over_the_element_eV": {"r²SCAN": 1.88, "PBEsol": 1.94, "RPBE": 1.88}, "end_over_start_eV": {"RPBE": 0.39}, "log10_of_the_hop's_rate_per_s": {"100 °C": {"r²SCAN": 0.7, "PBEsol": -0.2, "RPBE": 2.1, "spread": 2.3}, "400 °C": {"r²SCAN": 6.4, "PBEsol": 5.9, "RPBE": 7.2, "spread": 1.3}}, "in_r²SCAN": {"start's_distance_from_the_void_Å": 0.5, "at_the_start": {"neighbours": {"C": {"count": 3, "shortest_Å": 1.87, "mean_Å": 1.97}, "Mo": {"count": 8, "shortest_Å": 2.27, "mean_Å": 2.55}}, "charge_e": 0.79, "volume_Å³": 2.2, "moment_μB": 0.0, "atoms_near": "C -0.36 -0.10 1.83; C 0.48 -1.85 -0.65; C 1.18 0.98 -1.33; Mo -0.04 -0.55 -2.20; Mo 1.09 1.82 0.99; Mo -1.62 -1.75 0.17; Mo 2.39 -0.58 -0.49; Mo -0.63 2.04 -1.31; Mo -1.76 1.27 1.36; Mo 1.22 -1.37 1.79; C -0.85 3.05 0.72; Mo -3.19 0.38 -0.61"}, "host_atoms_displaced_over_1_Å_at_the_start": {}, "rise_in_the_cell's_pressure_on_insertion_GPa": 1.24, "estimated_change_at_a_relaxed_volume_eV": {"solution_energy": -0.02, "barrier": -0.05}, "at_the_top": {"neighbours": {"C": {"count": 3, "shortest_Å": 2.03, "mean_Å": 2.17}, "Mo": {"count": 7, "shortest_Å": 2.25, "mean_Å": 2.64}}, "charge_e": 0.81, "volume_Å³": 2.6, "moment_μB": 0.0}, "moving_most_across_the_top": "the guest", "at_the_end": {"neighbours": {"C": {"count": 3, "shortest_Å": 1.89, "mean_Å": 2.11}, "Mo": {"count": 8, "shortest_Å": 2.33, "mean_Å": 2.66}}, "charge_e": 0.81, "volume_Å³": 2.5, "moment_μB": 0.0}, "jump_Å": 2.23, "neighbours_left_behind": 5, "other_atoms_that_moved_over_1_Å": [], "band": [[0.0, 0.0], [0.0, 0.19], [0.1, 0.59], [0.1, 0.6], [0.3, 0.56], [0.3, 0.55], [0.3, 0.39], [0.6, 0.68], [1.2, 0.93], [1.8, 0.63], [2.2, 0.45]], "other_bands'_tops_eV": ["1.20", "1.69", "1.69", "1.52 (unfinished)", "1.70 (unfinished)"], "moved_with_spin": false, "rise_in_the_cell's_pressure_from_start_to_top_GPa": 1.07}}, {"cell": 3, "solution_energy_eV": {"r²SCAN": -0.35, "PBEsol": -0.42, "RPBE": -0.22}, "barrier_eV": {"r²SCAN": 1.99, "PBEsol": 2.05, "RPBE": 1.86}, "top_over_the_element_eV": {"r²SCAN": 1.64, "PBEsol": 1.63, "RPBE": 1.65}, "end_over_start_eV": {"r²SCAN": 1.49, "PBEsol": 1.5, "RPBE": 1.41}, "log10_of_the_hop's_rate_per_s": {"100 °C": {"r²SCAN": -14.0, "PBEsol": -14.8, "RPBE": -12.3, "spread": 2.5}, "400 °C": {"r²SCAN": -1.8, "PBEsol": -2.2, "RPBE": -0.8, "spread": 1.4}}, "in_r²SCAN": {"start's_distance_from_the_void_Å": 0.1, "at_the_start": {"neighbours": {"C": {"count": 4, "shortest_Å": 1.94, "mean_Å": 2.06}, "Mo": {"count": 9, "shortest_Å": 2.47, "mean_Å": 2.69}}, "charge_e": 0.82, "volume_Å³": 2.4, "moment_μB": 0.0}, "host_atoms_displaced_over_1_Å_at_the_start": {}, "rise_in_the_cell's_pressure_on_insertion_GPa": 0.79, "estimated_change_at_a_relaxed_volume_eV": {"solution_energy": -0.01, "barrier": -0.04}, "at_the_top": {"neighbours": {"C": {"count": 2, "shortest_Å": 1.95, "mean_Å": 2.13}, "Mo": {"count": 8, "shortest_Å": 2.24, "mean_Å": 2.68}}, "charge_e": 0.8, "volume_Å³": 2.6, "moment_μB": 0.0}, "moving_most_across_the_top": "the guest", "at_the_end": {"neighbours": {"C": {"count": 2, "shortest_Å": 2.04, "mean_Å": 2.19}, "Mo": {"count": 8, "shortest_Å": 2.23, "mean_Å": 2.49}}, "charge_e": 0.78, "volume_Å³": 2.4, "moment_μB": 0.0}, "jump_Å": 3.3, "neighbours_left_behind": 10, "other_atoms_that_moved_over_1_Å": [], "band": [[0.0, 0.0], [0.3, 0.48], [1.3, 1.49], [2.2, 2.07], [2.8, 1.84], [3.2, 1.58], [3.3, 1.49]], "other_bands'_tops_eV": ["2.07", "2.35 (unfinished)", "2.35 (unfinished)", "2.36 (unfinished)", "2.66 (unfinished)"], "moved_with_spin": false, "rise_in_the_cell's_pressure_from_start_to_top_GPa": 1.13}}, {"cell": 3, "solution_energy_eV": {"r²SCAN": 1.12, "PBEsol": 1.16, "RPBE": 1.21}, "barrier_eV": {"r²SCAN": 1.25, "PBEsol": 1.35, "RPBE": 1.21}, "top_over_the_element_eV": {"r²SCAN": 2.37, "PBEsol": 2.51, "RPBE": 2.42}, "end_over_start_eV": {"r²SCAN": 1.13, "PBEsol": 1.15, "RPBE": 1.07}, "log10_of_the_hop's_rate_per_s": {"100 °C": {"r²SCAN": -4.0, "PBEsol": -5.3, "RPBE": -3.4, "spread": 1.9}, "400 °C": {"r²SCAN": 3.8, "PBEsol": 3.0, "RPBE": 4.1, "spread": 1.1}}, "in_r²SCAN": {"start's_distance_from_the_void_Å": 0.4, "at_the_start": {"neighbours": {"C": {"count": 1, "shortest_Å": 2.01, "mean_Å": 2.01}, "Mo": {"count": 9, "shortest_Å": 2.3, "mean_Å": 2.68}}, "charge_e": 0.8, "volume_Å³": 2.6, "moment_μB": 0.0}, "host_atoms_displaced_over_1_Å_at_the_start": {}, "rise_in_the_cell's_pressure_on_insertion_GPa": 1.6, "estimated_change_at_a_relaxed_volume_eV": {"solution_energy": -0.03, "barrier": -0.04}, "at_the_top": {"neighbours": {"C": {"count": 2, "shortest_Å": 1.98, "mean_Å": 2.19}, "Mo": {"count": 7, "shortest_Å": 2.21, "mean_Å": 2.61}}, "charge_e": 0.8, "volume_Å³": 2.6, "moment_μB": 0.0}, "moving_most_across_the_top": "the guest", "at_the_end": {"neighbours": {"C": {"count": 2, "shortest_Å": 2.08, "mean_Å": 2.1}, "Mo": {"count": 8, "shortest_Å": 2.21, "mean_Å": 2.6}}, "charge_e": 0.78, "volume_Å³": 2.4, "moment_μB": 0.0}, "jump_Å": 2.13, "neighbours_left_behind": 4, "other_atoms_that_moved_over_1_Å": [], "band": [[0.0, 0.0], [0.3, 0.11], [0.7, 0.58], [1.1, 0.99], [1.5, 1.2], [1.9, 1.13], [2.1, 1.09]], "other_bands'_tops_eV": ["1.20", "1.33", "1.73 (unfinished)", "1.88 (unfinished)", "2.09 (unfinished)"], "moved_with_spin": false, "rise_in_the_cell's_pressure_from_start_to_top_GPa": 0.74}}], "run_times": ["a search for paths on the learned potential PET-MAD-S 1.6 (109 atoms): 3,458 s on 16 vCPUs (AMD EPYC).", "r²SCAN relaxations and elastic bands in our DFT code, for a guest in a void, 12 runs (109 atoms): 31 to 109 s each on one H100.", "searches for saddles and their ends with a learned potential, and not DFT, 6 runs (109 atoms): 62 to 117 s each on one shared H100.", "searches for lower electronic states, and single points in r²SCAN, PBEsol and RPBE, in our DFT code, 8 runs (108 to 109 atoms): 29 to 82 s each on one H100.", "r²SCAN relaxation of an element's crystal in our DFT code (1 atoms): 8 s on 8 vCPUs (AMD EPYC).", "PBEsol relaxation of an element's crystal in our DFT code (1 atoms): 7 s on 8 vCPUs (AMD EPYC).", "RPBE relaxation of an element's crystal in our DFT code (1 atoms): 6 s on 8 vCPUs (AMD EPYC).", "searches for lower electronic states, and single points in r²SCAN, PBEsol and RPBE, in our DFT code (108 atoms): 27 s on one H200."]}